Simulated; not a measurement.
{"formula": "V12CoGe3", "space_group": "Pmmm", "property": "altermagnetism and spin splitting", "method": {"name": "r²SCAN", "program": "dft", "known_error": "Its classing of a given order agreed with a second analysis for all 137 antiferromagnets in our tests, so it is as sure as the calculated order and structure."}, "notes": ["The remaining notes are on the crystal's structure and ground state.", "r²SCAN puts the magnetic metals Cr, Fe and Co too low in energy beside many of their compounds, so one that has been made can seem unstable, most of all where that element is among its competing phases."], "caution": "The crystal's structure or ground state is in some doubt; see the notes after the results.", "values": {"is_altermagnet": false, "largest_spin_moment_within_a_sphere_μB": 0.88}, "structure": {"cell": {"a": 4.695, "b": 4.714, "c": 9.422}, "sites": [["V", "2m", 0, 0.2561, 0], ["V", "2n", 0, 0.2452, 0.5], ["V", "2s", 0.5, 0, 0.1159], ["V", "2s", 0.5, 0, 0.3696], ["V", "4x", 0.2531, 0.5, 0.2452], ["Co", "1f", 0.5, 0.5, 0], ["Ge", "1h", 0.5, 0.5, 0.5], ["Ge", "2q", 0, 0, 0.25]], "relaxed_in": "r²SCAN", "starting_structure": "a guess, made by putting other elements into a known structure and scaling its cell"}, "ground_state": {"method": "r²SCAN", "program": "dft", "energy_above_hull_meV_per_atom": 14, "magnetic_order": "antiferromagnetic"}, "notes_on_the_results": {"notes": ["In the calculated order, spins are parallel out to 9.39 Å, and opposed in half of the Co–Co pairs at 9.43 Å and in none at 10.51 Å. The real crystal's pattern can be another.", "It isn't an altermagnet, since a translation takes one spin's atoms to the other's, which makes the two spins' bands the same at every k-point. None of the orders that were searched is one.", "The remaining notes are on the crystal's structure and ground state.", "Only some starts reach its moments, and DFT often gives such a metal moments that the real one lacks, so this one's may not be real."]}}